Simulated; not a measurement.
{"property": "hyperfine couplings of a paramagnetic defect, as ESR and ENDOR would see them", "host": "zinc-blende GaAs", "formula": "GaAs", "defect": "Cu on a site of Ga next to Se on a site of As", "symbol": "Cu_Ga–Se_As", "charge": 0, "spin_S": "1/2", "method": "HSE06 in the plane-wave PAW program VASP 6.6.1 (a patched build), in a supercell at a fixed spin. The starting structure and the spin came from an earlier search over sites, shapes and spins, in r²SCAN and HSE06 in our DFT code.", "no_result": "Its calculation didn't finish. So it has no couplings here, which says nothing of the real defect's.", "run_times": ["an HSE06 relaxation and hyperfine couplings in VASP, with no result as it passed its time limit: 60,004 s on 32 vCPUs (Intel Xeon)."]}